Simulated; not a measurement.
{"title": "On amorphous SiO₂ with 4.1 F per nm², one Si atom takes 1 I in exchange for the surface's halide", "sort": "ligand exchange", "process": "A model of a step in thermal atomic layer etching. Materials and reagents are varied systematically, so this pair needn't be a known or workable etch.", "surface": "amorphous SiO₂ with 4.1 F per nm². The reacting atom is one of the top Si atoms, chosen for its bonds to F. It starts with 3 O and 1 F as neighbours, of which 1 F is terminal.", "notation": "Each energy is that of its equation's right side less the left, so it's negative where energy is released. What isn't in square brackets is a gas.", "series": [{"series": "On fluorides and fluorinated surfaces, a metal atom takes 1 I in exchange for the surface's halide", "what_changes": "the surface", "here": "amorphous SiO₂ with 4.1 F per nm²"}, {"series": "On amorphous SiO₂ with 4.1 F per nm², one Si atom takes 1 of an anionic ligand in exchange for the surface's halide", "what_changes": "the ligand", "here": "I"}], "method": {"slab": "The slab was cut from a glass that the learned potential PET-MAD-S 1.6 quenched from the melt, and that r²SCAN+rVV10 relaxed to zero stress. Its lower part is held, and the cut bonds there are capped with H or OH. That potential chose which silanols to condense, and annealed the top, and r²SCAN+rVV10 then chose among several forms. F took the place of every silanol's OH, and one Si bears two. A search with that potential then led to a lower form of its top, which DFT confirmed and relaxed. For this record DFT relaxed all but the 43 held atoms of the slab's 95 (Si₂₉H₆O₅₄F₆), in a periodic cell of 12.05 by 12.04 Å at 91° (1.45 nm²) that is 30 Å high.", "dft": "Plane-wave PAW DFT in our DFT code, with a cutoff of 570 eV (around which the plane waves fade out), the Γ point alone, Gaussian smearing of 0.02 eV and a dipole correction. Each gas is one molecule in a box, at the same cutoff. Structures were converged on r²SCAN+rVV10's own forces, to 0.03 eV/Å unless a doubt says otherwise, by our optimiser, in which a learned potential only chooses the next point. Each energy is then a single point with a search for lower electronic states, magnetic ones included. The values in HSE06-D3(BJ), rev-vdW-DF2, RPBE and ωB97M-V are such single points on r²SCAN+rVV10's structures, and not those methods' own minima or saddles. RPBE has no dispersion term, so can put a state that dispersion binds, as it does a large adsorbed molecule, far too high.", "search": "Each changed surface was searched with the potential PET-MAD-S 1.6, learned from r²SCAN without spin, with D3(BJ) added, in 144 relaxations from random starts, short hot dynamics, ligands placed anew and hops of anions. Only forms in which every ligand is whole and bonded to the reacting atom, and no other metal atom has moved by over 1.6 Å, were counted. Molecules' shapes and spins were searched with the learned potential OrbMol-v2. DFT relaxed the lowest one or few of each, and its own lowest is given. A lower form may exist."}, "known_errors": ["This sort missed our check against the temperatures at which chlorosilanes and TiCl₄ begin to etch fluoride powders, which tests only an order. Over 17 cases, the energy of an atom's whole removal from one flat face in r²SCAN+rVV10 put 28 of 38 like pairs (74%) in the measured order, where the mark was 75% and chance gives 50%. Those cases rest on seven slabs, and no other ligand or sort of surface was tested.", "A search with twice the effort and another seed led DFT to a form of one of the changed surfaces over 0.1 eV lower in 11 of 46 repeated cases (by up to 1.33 eV). Those repeats were made without any deeper search. On halides, slabs with 1.5 to 2.1 times the atoms changed 12 cases' energies by 0.076 eV on average (2.1% of their mean size), and by at most 0.22. VASP, on the same structures and where it found the same total moments, changed 26 cases' energies by 0.035 eV on average (1.3% of their mean size), and by at most 0.18. A finer k-mesh changed 24 cases' energies by 0.007 eV on average (0.2% of their mean size), and by at most 0.08.", "With two or more ligands on the atom, one search alone can miss a far lower form. ", "Molecules and crystals passed our check of the changes between like cases, against measured or tabulated enthalpies, which include the vibrations that these energies lack. r²SCAN+rVV10's mean errors, with their shares of the enthalpies' mean size, were 0.17 eV (5%) for 19 sublimations of halides, 0.10 eV (9%) for 13 gaseous dimers and adducts, 0.31 eV (33%) for 9 gas reactions that each exchange two to four F for Cl (half of it from InF₃ alone) and 0.33 eV (35%) for 4 reactions that form gaseous acetylacetonates. In the first two groups its values mostly lie above the enthalpies. On r²SCAN+rVV10's structures the four shares were 4, 8, 50 and 52% in HSE06-D3(BJ); 11, 10, 39 and 46% in rev-vdW-DF2; 43, 42, 41 and 53% in RPBE; 4, 5, 35 and 24% in ωB97M-V.", "Energies are electronic ones, extrapolated to no smearing, with no zero-point, thermal or entropy terms and no spin–orbit coupling. They hold for this slab and coverage, and the slab's size wasn't varied for this case.", "These are differences between minima. No barrier was calculated, nor any decomposition of the ligands, and each gas is the one written molecule, though some would condense or form larger ones."], "values": [{"quantity": "energy to take up the last ligand from its acid", "definition": "[the starting surface] + HI → [the surface with 1 I on its Si atom and 1 F fewer] + HF", "eV": {"r²SCAN+rVV10": 0.81, "HSE06-D3(BJ)": 0.63, "rev-vdW-DF2": 0.74, "RPBE": 0.73, "ωB97M-V": 0.78}, "agreement": "The 4 methods with dispersion agree on the sign, and span 0.18 eV, or 22% of r²SCAN+rVV10's value. RPBE, without dispersion, has the same sign as r²SCAN+rVV10."}, {"quantity": "energy to take up the last ligand from another reagent", "definition": "[the starting surface] + SiI₄ → [the surface with 1 I on its Si atom and 1 F fewer] + SiFI₃", "eV": {"r²SCAN+rVV10": 0.24, "HSE06-D3(BJ)": 0.25, "rev-vdW-DF2": 0.24, "RPBE": 0.25, "ωB97M-V": 0.2}, "agreement": "The 4 methods with dispersion agree on the sign, and span 0.05 eV, or 21% of r²SCAN+rVV10's value. RPBE, without dispersion, has the same sign as r²SCAN+rVV10."}], "states": {"about": "All of these are r²SCAN+rVV10's, unless a key names another method. An atom's number is its place in the cell, and a bonded neighbour is any atom within about 1.3 times the sum of the covalent radii. A slab's gap and edges are those of the whole thin slab at its k-points, surface states and underside included, so they aren't the material's own. The dipole is the whole cell's, and is positive where its positive end is on top. Numbers differ from state to state. Positions are those of the reacting atom, its ligands and their bonded neighbours, or of the atoms around a vacancy, with the vacuum along +z.", "each": [{"state": "the starting surface", "formula": "Si₂₉H₆O₅₄F₆", "bonded_neighbours_Å": {"Si75": "F90 1.56, O89 1.61, O80 1.61, O73 1.61"}, "bonds_that_tie_it_to_the_surface_Å": {"Si75": [1.61, 1.61, 1.61]}, "bader_charges_e": {"Si75": 3.37}, "gap_eV": {"r²SCAN+rVV10": 6.57, "HSE06-D3(BJ)": 7.71}, "band_edges_from_the_vacuum_eV": {"r²SCAN+rVV10": {"highest_filled": -9.01, "lowest_empty": -2.44}, "HSE06-D3(BJ)": {"highest_filled": -9.99, "lowest_empty": -2.28}}, "dipole_e_Å": -1.03, "positions_Å": "O73 2.73 8.65 15.10; Si75 1.74 7.45 15.52; O80 0.31 8.04 15.96; O89 1.54 6.39 14.32; F90 2.35 6.68 16.74"}, {"state": "the surface with 1 I on its Si atom and 1 F fewer", "formula": "Si₂₉H₆O₅₄IF₅", "other_starts_relaxed_by_dft_lie_higher_by_eV": [0.15], "bonded_neighbours_Å": {"Si75": "O89 1.62, O80 1.62, O73 1.62, I95 2.40"}, "bonds_that_tie_it_to_the_surface_Å": {"Si75": [1.62, 1.62, 1.62]}, "ligands'_bonds_to_metal_atoms_Å": ["I: I95–Si75 2.40"], "rise_from_its_starting_place_Å": 0.02, "bader_charges_e": {"Si75": 3.16, "I95": -0.62}, "gap_eV": {"r²SCAN+rVV10": 5.18, "HSE06-D3(BJ)": 5.84}, "band_edges_from_the_vacuum_eV": {"r²SCAN+rVV10": {"highest_filled": -7.48, "lowest_empty": -2.3}, "HSE06-D3(BJ)": {"highest_filled": -7.96, "lowest_empty": -2.12}}, "dipole_e_Å": -0.91, "positions_Å": "O73 2.72 8.65 15.09; Si75 1.75 7.43 15.55; O80 0.32 8.04 15.96; O89 1.53 6.40 14.32; I95 2.71 6.23 17.40"}, {"state": "HI", "formula": "HI", "bonded_neighbours_Å": {"H1": "I2 1.61"}, "bader_charges_e": {"H1": -0.06, "I2": 0.06}}, {"state": "HF", "formula": "HF", "bonded_neighbours_Å": {"H1": "F2 0.92"}, "bader_charges_e": {"H1": 0.72, "F2": -0.72}}, {"state": "SiI₄", "formula": "SiI₄", "bonded_neighbours_Å": {"Si1": "I5 2.44, I3 2.44, I2 2.44, I4 2.44"}, "bader_charges_e": {"Si1": 2.04, "I5": -0.51}}, {"state": "SiFI₃", "formula": "SiI₃F", "bonded_neighbours_Å": {"Si1": "F2 1.58, I5 2.42, I3 2.42, I4 2.42"}, "bader_charges_e": {"Si1": 2.5, "F2": -0.87, "I5": -0.54}}]}, "notes_on_the_results": {"doubts": ["This is one patch of 1.5 nm² of one glass, whose sites differ from each other and from other patches'. It has strained small rings, and hollows about 5 Å deep. Its highest filled level lies at its back."]}, "run_times": ["r²SCAN+rVV10 relaxation in our DFT code, with the learned potential PET-MAD choosing the steps, 3 runs (95 atoms): 47 to 63 s each on 16 vCPUs (AMD EPYC, Intel Xeon).", "r²SCAN+rVV10 single point in our DFT code, with a search for lower electronic states, 3 runs (95 atoms): 70 to 150 s each on 16 vCPUs (AMD EPYC, Intel Xeon).", "search for low forms with the learned potential PET-MAD and D3(BJ) (95 atoms): 1,402 s on 32 vCPUs (Intel Xeon).", "rev-vdW-DF2 single point in our DFT code, with a search for lower electronic states, 2 runs (95 atoms): 52 to 123 s each on 16 vCPUs (AMD EPYC, Intel Xeon).", "RPBE single point in our DFT code, with a search for lower electronic states, 2 runs (95 atoms): 23 to 36 s each on 16 vCPUs (AMD EPYC).", "HSE06-D3(BJ) single point in our DFT code, with a search for lower electronic states (95 atoms): 13 s on one H200.", "ωB97M-V single point in our DFT code, with a search for lower electronic states (95 atoms): 22 s on one H200.", "search for low forms with the learned potential PET-MAD and D3(BJ) (95 atoms): 1,217 s on 16 vCPUs (AMD EPYC).", "HSE06-D3(BJ) single point in our DFT code, with a search for lower electronic states (95 atoms): 198 s on 16 vCPUs (AMD EPYC).", "ωB97M-V single point in our DFT code, with a search for lower electronic states (95 atoms): 1,012 s on 16 vCPUs (Intel Xeon).", "search for a molecule's low forms with the learned potential OrbMol-v2, 4 runs (2 to 5 atoms): 9 to 16 s each on 8 vCPUs (AMD EPYC).", "r²SCAN+rVV10 relaxation of a molecule in our DFT code, with the learned potential OrbMol-v2 choosing the steps, 4 runs (2 to 5 atoms): 12 to 18 s each on 16 vCPUs (AMD EPYC).", "r²SCAN+rVV10 single point of a molecule in our DFT code, with a search for lower electronic states, 4 runs (2 to 5 atoms): 32 to 56 s each on 8 vCPUs (AMD EPYC).", "rev-vdW-DF2 single point of a molecule in our DFT code, with a search for lower electronic states, 4 runs (2 to 5 atoms): 18 to 25 s each on 8 vCPUs (AMD EPYC).", "RPBE single point of a molecule in our DFT code, with a search for lower electronic states, 4 runs (2 to 5 atoms): 9 to 13 s each on 8 vCPUs (AMD EPYC).", "HSE06-D3(BJ) single point of a molecule in our DFT code, with a search for lower electronic states, 2 runs (2 atoms): 19 to 23 s each on 8 vCPUs (AMD EPYC).", "ωB97M-V single point of a molecule in our DFT code, with a search for lower electronic states, 2 runs (2 atoms): 66 to 90 s each on 8 vCPUs (AMD EPYC).", "HSE06-D3(BJ) single point of a molecule in our DFT code, with a search for lower electronic states, 2 runs (5 atoms): 11 to 17 s each on one H200.", "ωB97M-V single point of a molecule in our DFT code, with a search for lower electronic states, 2 runs (5 atoms): 18 to 20 s each on one H200."]}